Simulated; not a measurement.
{"formula": "Hf9Mo4Ni", "space_group": "P6_3/mmc", "property": "Bader charges", "method": {"name": "r²SCAN, with Bader's analysis of the density", "program": "our DFT code", "known_error": "In our tests on over 100 crystals, our DFT code's and VASP's mean charges of an element differed by 0.01 e in the median, and by about 0.3 e at most, in perchlorates, where our DFT code's match a calculation with all the electrons."}, "notes": ["Sites are numbered by element in the order of the structure's list, and are given only where an element's atoms differ by 0.05 e or more.", "A Bader charge is not an oxidation state: in a salt it's usually smaller, and in an alloy it also counts how the atoms share the space.", "Our own script averages the atoms' charges, and gives any maximum of the density on a bond between two like atoms of a non-metal or metalloid to those atoms.", "Electrons between the atoms, as in an electride, count as an atom's unless the density has a maximum there.", "The values leave out spin–orbit coupling."], "structure": {"cell": {"a": 8.668, "c": 8.41}, "sites": [["Hf", "6h", 0.542, 0.084, 0.25], ["Hf", "12k", 0.2006, 0.4012, 0.0575], ["Mo", "2a", 0, 0, 0], ["Mo", "6h", 0.8888, 0.7776, 0.25], ["Ni", "2c", "1/3", "2/3", 0.25]], "relaxed_in": "r²SCAN", "starting_structure": "a calculated one from the Materials Project"}, "values": {"mean_charges_e": {"Hf": 0.85, "Mo": -1.34, "Ni": -2.32}, "charges_of_unlike_sites_e": {"Hf1": 0.61, "Hf2": 0.98, "Mo1": -0.68, "Mo2": -1.56}, "mean_basin_volumes_Å3": {"Hf": 18.2, "Mo": 22.2, "Ni": 21.6}}, "ground_state": {"method": "r²SCAN", "program": "our DFT code", "energy_above_hull_meV_per_atom": 0, "magnetic_order": "none"}, "run_times": {"this_property": ["Our DFT code, r²SCAN single point with Bader charges (28 atoms, 6×6×6 k-mesh): 89 s on 16 vCPUs (AMD EPYC)."]}}